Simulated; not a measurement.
{"formula": "BaNiTeO6", "space_group": "P312", "property": "electric field gradients and quadrupole couplings", "method": {"name": "r²SCAN+U (U = 2.4 eV on Ni)", "program": "our DFT code", "known_error": "In our tests on 74 crystals, none a known magnet or with a U, 83 quadrupole couplings lay typically 10% from the measured ones, but small ones can be far off, and in four salts with nearly degenerate d orbitals Fe's Mössbauer splittings were mostly 1.6 to 3 times too large."}, "notes": ["The gradients are for atoms at rest. Vzz is the tensor's principal value of largest size. A coupling is the size of eQVzz/h, for the isotope's tabulated quadrupole moment Q (Stone, IAEA, INDC(NDS)-0833, 2021).", "Spin–orbit coupling is left out, which can move the gradients at and beside Te. In our tests it moved some heavy elements' by next to nothing, and Bi's in Bi₂Se₃ by over half.", "The gradient at Ni is less sure than the known error says. In our repeats of gradients over 0.3 × 10²¹ V/m² that passed our other checks, our DFT code's and VASP's sizes differed by over a quarter at 17 of 48 sites of Ni and 12 of 44 of Ir, against 4% of all others.", "The remaining notes are on the crystal's structure and ground state.", "In a compound of low-spin Fe, Co or Ni without moments, the gap in r²SCAN+U can be too wide as well as too narrow."], "values": {"sites": {"Ba": {"Vzz_1e21_V_per_m2": -18.7, "asymmetry": 0.0, "isotope": "137Ba", "quadrupole_coupling_size_MHz": 107, "highest_NQR_line_MHz": 53.3}, "Ni": {"Vzz_1e21_V_per_m2": 1.75, "asymmetry": 0.0, "isotope": "61Ni", "quadrupole_coupling_size_MHz": 6.84, "highest_NQR_line_MHz": 3.42}, "Te": {"Vzz_1e21_V_per_m2": 3.72, "asymmetry": 0.0}, "O": {"Vzz_1e21_V_per_m2": -12.0, "asymmetry": 0.71, "Vzz_axis": "at 87° to its shortest bond (to Ni)", "isotope": "17O", "quadrupole_coupling_size_MHz": 7.43, "highest_NQR_line_MHz": 2.06}}}, "structure": {"cell": {"a": 5.041, "c": 5.86}, "sites": [["Ba", "1a", 0, 0, 0], ["Ni", "1d", "1/3", "2/3", 0.5], ["Te", "1f", "2/3", "1/3", 0.5], ["O", "6l", 0.0077, 0.3851, 0.6831]], "relaxed_in": "r²SCAN+U (U = 2.4 eV on Ni)", "starting_structure": "a calculated one from the Alexandria database"}, "ground_state": {"method": "r²SCAN+U", "program": "our DFT code", "energy_above_hull_meV_per_atom": 14, "magnetic_order": "none"}, "notes_on_the_results": {"notes": ["By Löwdin's projections, O's p orbital along the axis of Vzz holds 1.86 electrons, and the two across it 1.56 each on average. These counts move charge from anions to cations, so they compare only between sites with like neighbours, and to about 0.03 electron. In our tests such counts followed large changes of a gradient, but not always those of about 10%."]}, "run_times": {"this_property": ["Our DFT code, r²SCAN+U single point with electric field gradients (9 atoms, 448 k-points): 19 s on 4 vCPUs (AMD EPYC).", "Our DFT code, r²SCAN+U single point (9 atoms, 448 k-points): 22 s on 4 vCPUs (AMD EPYC).", "Together these used 2.7 vCPU-minutes."]}}